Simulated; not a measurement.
{"formula": "Zr3TaPd12", "space_group": "P4/mmm", "property": "plasma frequency and Fermi velocity", "method": {"name": "r²SCAN", "program": "The DFT code and BoltzTraP2 26.3.1", "known_error": "In our tests on 28 metals, its plasma frequencies missed the measured ones by 13% in the median and were mostly too high, most of all in the magnets Fe and FeSn, at 1.7 and 2.6 times the measured."}, "notes": ["BoltzTraP2 interpolated the bands from 3570 irreducible k-points. The sums over the Fermi surface are at 300 K, without spin–orbit coupling. The plasma frequency is Drude's, unscreened. All electrons are taken to have one mean free path λ, which isn't calculated. Correlations that make electrons heavier are left out.", "These are the figures of the magnetic order that is given, and can change much with that order.", "The remaining notes are on the crystal's structure and ground state.", "The magnetic orders were compared without spin–orbit coupling, which is strong on Ta, and can change which is lowest."], "caution": "The crystal's structure or ground state is in some doubt; see the notes after the results.", "structure": {"cell": {"a": 3.984, "c": 15.935}, "sites": [["Zr", "1a", 0, 0, 0], ["Zr", "2g", 0, 0, 0.2512], ["Ta", "1b", 0, 0, 0.5], ["Pd", "1c", 0.5, 0.5, 0], ["Pd", "1d", 0.5, 0.5, 0.5], ["Pd", "2h", 0.5, 0.5, 0.2526], ["Pd", "4i", 0, 0.5, 0.1259], ["Pd", "4i", 0, 0.5, 0.3787]], "relaxed_in": "r²SCAN", "starting_structure": "a calculated one from the Alexandria database"}, "values": {"plasma_frequency_eV": 2.43, "rms_fermi_velocity_1e5_m_per_s": 2.61, "resistivity_times_mean_free_path_1e-16_ohm_m2": 25.8, "lowest_plasma_frequency_eV": 1.99, "highest_plasma_frequency_eV": 2.62, "resistivity_times_mean_free_path_along_best_axis_1e-16_ohm_m2": 21.0, "resistivity_times_mean_free_path_along_worst_axis_1e-16_ohm_m2": 47.5, "spin_polarisation_of_current_percent": 6}, "ground_state": {"method": "r²SCAN", "program": "dft", "energy_above_hull_meV_per_atom": 71, "magnetic_order": "ferromagnetic", "kind_of_order_is_decided_in_this_method": false}, "notes_on_the_results": {"notes": ["The plasma frequency is 2.62 eV in the ab plane and 1.99 along c, with a root mean square of 2.43.", "The resistivity times λ is 21.0 × 10⁻¹⁶ Ω m² in the ab plane and 47.5 along c, with a harmonic mean of 25.8.", "The mean plasma frequency is 1.77 eV for the majority spin and 1.67 eV for the minority spin, which add in squares. In these sums the two spins have 0.34 and 0.19 states per eV and atom, with root-mean-square velocities of 2.37 and 2.99 × 10⁵ m/s. With one relaxation time, the current's spin polarisation is 6%, in favour of the majority spin.", "The remaining notes are on the crystal's structure and ground state.", "The magnetic order is undecided, since the lowest states are too close to rank with confidence. DFT often gives a metal weak moments that the real one lacks, so this one's may not be real.", "Spin–orbit coupling takes the ground state's largest spin moment from 0.32 to 0.14 μB."]}, "run_times": {"this_property": ["r²SCAN single point with band energies, 33 runs (16 atoms, 1,152 k-points, spin-polarised): from 42 s (bands at 207 k-points) to 3.0 min (bands at 160 k-points) on 16 vCPUs, summing to 64 min.", "BoltzTraP2, band interpolation and Boltzmann transport, 5 runs (16 atoms): from 13 s (23 bands, 98 irreducible k-points) to 31 s (24 bands, 1,309 irreducible k-points) on 4 vCPUs (AMD EPYC), summing to 1.7 min.", "BoltzTraP2, band interpolation and Boltzmann transport (16 atoms, 24 bands, 3,570 irreducible k-points): 1.8 min on 32 vCPUs (AMD EPYC).", "Together these used 18 vCPU-hours."]}}